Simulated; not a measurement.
{"formula": "Ba9Ca3La4Fe8O30", "space_group": "P1", "property": "refractive index and optical absorption", "method": {"name": "r²SCAN+U by independent particles, moved to HSE06's gap, without excitons, local fields, phonons or spin–orbit coupling", "program": "dft", "known_error": "We have no test on magnets, and in our tests on 54 other crystals with direct gaps over 1.2 eV, it missed the refractive index measured below the gap by 3% on average."}, "notes": ["In a magnet one shift for all transitions is crude, and those within an ion's own shell, which colour many such crystals, are missing. r²SCAN+U misplaces the f levels of La, so the transitions from or to them are unreliable.", "The onsets share the error of HSE06's gap. In our tests on 44 magnetic insulators of 3d metals, HSE06 missed the measured gap, mostly an edge of absorption, by 0.7 eV on average, and was usually too wide.", "Coordinates of k are in the reciprocal axes of the conventional cell.", "The remaining notes are on the crystal's structure and ground state.", "In our tests on oxides, the gap in r²SCAN with a U missed measured ones by 0.5 eV on average, and was about as often too wide as too narrow.", "r²SCAN+U can choose the wrong magnetic order, or give one to a crystal that really has none."], "caution": "The crystal's structure or ground state is in some doubt; see the notes after the results.", "structure": {"cell": {"a": 6.98, "b": 11.68, "c": 11.692, "alpha": 119.92, "beta": 90.1, "gamma": 89.92}, "sites": [["Ba", "1a", 0, 0, 0], ["Ba", "1a", 0.001, 0.5261, 0.5285], ["Ba", "1a", 0.3073, 0.845, 0.6868], ["Ba", "1a", 0.4798, 0.8412, 0.1767], ["Ba", "1a", 0.4815, 0.3434, 0.6849], ["Ba", "1a", 0.4835, 0.3402, 0.1737], ["Ba", "1a", 0.7995, 0.5031, 0.0075], ["Ba", "1a", 0.817, 0.1766, 0.3469], ["Ba", "1a", 0.9962, 0.0063, 0.524], ["Ca", "1a", 0.1677, 0.6554, 0.8689], ["Ca", "1a", 0.3134, 0.1764, 0.3479], ["Ca", "1a", 0.6604, 0.1353, 0.8276], ["La", "1a", 0.1553, 0.2203, 0.8696], ["La", "1a", 0.1546, 0.6538, 0.3022], ["La", "1a", 0.6572, 0.6977, 0.8265], ["La", "1a", 0.655, 0.6983, 0.3921], ["Fe", "1a", 0.3451, 0.5109, 0.0103], ["Fe", "1a", 0.4817, 0.5277, 0.5247], ["Fe", "1a", 0.4856, 0.0011, 0.5274], ["Fe", "1a", 0.4865, 0.9999, 0.9927], ["Fe", "1a", 0.8463, 0.8478, 0.6853], ["Fe", "1a", 0.986, 0.3491, 0.172], ["Fe", "1a", 0.9885, 0.353, 0.6994], ["Fe", "1a", 0.9889, 0.8248, 0.1696], ["O", "1a", -0.0017, 0.0073, 0.7634], ["O", "1a", 0.108, 0.2674, 0.2534], ["O", "1a", 0.1071, 0.2693, 0.5347], ["O", "1a", 0.1105, 0.9882, 0.2537], ["O", "1a", 0.1573, 0.4252, 0.1003], ["O", "1a", 0.1586, 0.4301, 0.8467], ["O", "1a", 0.1588, 0.678, 0.0951], ["O", "1a", 0.3408, 0.1099, 0.6758], ["O", "1a", 0.3436, 0.1093, 0.9513], ["O", "1a", 0.3459, 0.5741, 0.6787], ["O", "1a", 0.3483, 0.5731, 0.4134], ["O", "1a", 0.3509, 0.845, 0.4152], ["O", "1a", 0.3504, 0.8451, 0.9477], ["O", "1a", 0.4854, 0.343, 0.9303], ["O", "1a", 0.487, 0.5938, 0.1811], ["O", "1a", 0.4952, 0.593, 0.9317], ["O", "1a", 0.5517, 0.0879, 0.1694], ["O", "1a", 0.5574, 0.0861, 0.4372], ["O", "1a", 0.5501, 0.3522, 0.4355], ["O", "1a", 0.6635, 0.6698, 0.5936], ["O", "1a", 0.665, 0.9302, 0.8497], ["O", "1a", 0.6657, 0.9298, 0.5978], ["O", "1a", 0.8366, 0.4974, 0.7303], ["O", "1a", 0.8352, 0.7969, 0.0277], ["O", "1a", 0.846, 0.2373, 0.0208], ["O", "1a", 0.8485, 0.5024, 0.2876], ["O", "1a", 0.8519, 0.239, 0.7394], ["O", "1a", 0.8538, 0.7873, 0.2868], ["O", "1a", 0.9876, 0.7592, 0.7656], ["O", "1a", 0.9898, 0.7599, 0.5153]], "relaxed_in": "r²SCAN+U (U = 2.5 eV on Fe)", "starting_structure": "a calculated one from the Materials Project"}, "values": {"refractive_index_at_long_wavelengths": 2.01, "electronic_permittivity": 4.03, "refractive_index_at_589_nm": 2.06, "refractive_index_at_589_nm_by_polarisation": {"at 3° from a": 2.04, "at 13° from b": 2.07, "at 43° from c": 2.07}, "birefringence_at_long_wavelengths": 0.03, "birefringence_at_589_nm": 0.035, "abbe_number": 26, "onset_of_direct_absorption_at_1_per_μm_eV": 4.0, "onset_above_band_gap_eV": 0.22, "onset_of_direct_absorption_at_10_per_μm_eV": 4.84, "direct_absorption_at_589_nm_per_μm": 0, "efficiency_of_an_ideal_solar_cell_0.5_μm_thick_by_direct_absorption_percent": 0.0}, "ground_state": {"method": "r²SCAN+U", "program": "dft", "energy_above_hull_meV_per_atom": 0, "magnetic_order": "ferrimagnetic", "kind_of_order_is_decided_in_this_method": false}, "notes_on_the_results": {"notes": ["Every transition is moved up by 1.06 eV, which makes the least direct gap 3.94 eV, as in HSE06. The band gap in HSE06 is 3.78 eV, and without a phonon or the flip of a spin nothing is absorbed between the two.", "The transition across r²SCAN+U's least direct gap, at the zone-boundary point k = (0, 0, 0.5), is forbidden or nearly so: its Kane energy 2|p|²/m is under 0.01 eV. The first transition at that point whose mean Kane energy is 1 eV or more lies 1.15 eV higher.", "The polarisations' onsets lie close together: their spread, from where one reaches 1 per μm to where all do, is 0.05 eV.", "Up to 11 eV, the mean ε₂, smoothed by 0.1 eV, has peaks of 3.8 at 5.7 eV and 4.7 at 9.4 eV.", "The remaining notes are on the crystal's structure and ground state.", "The magnetic order is undecided, since the lowest states are too close to rank with confidence.", "The gap depends on the order: in r²SCAN+U and on the same k-points, another state, with opposed spins and no net moment, has a gap that is 0.05 eV wider."]}, "run_times": {"this_property": ["HSE06 single point with band energies (54 atoms, 8 k-points, bands at 5 k-points, spin-polarised): 5.4 min on 32 vCPUs (Intel Xeon).", "r²SCAN+U single point with independent-particle optics (54 atoms, 64 k-points, 565 bands, k·p interpolation between the k-points, spin-polarised): 22 min on 16 vCPUs (Intel Xeon).", "r²SCAN+U single point with independent-particle optics (54 atoms, 64 k-points, 1 k-point for the optics, 235 empty bands, spin-polarised): 63 min on 16 vCPUs (Intel Xeon).", "Together these used 26 vCPU-hours."]}}